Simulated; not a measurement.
{"formula": "Y2Sc3Pt4", "space_group": "P2_1/c", "property": "orbital make-up of the electronic states", "method": {"name": "r²SCAN, with Löwdin's projections of the states", "program": "our DFT code", "known_error": "In our tests on 61 crystals, our DFT code and VASP agreed within 0.05 eV on a centre and 1 point on a share nine times in ten, but another choice of orbitals often changes a share by 10 to 60% of itself, and typically moves a centre by 0.1 eV, or by 0.3 for an early metal's d and 0.7 for a metal's p."}, "notes": ["Our DFT code projects the states on free atoms' orbitals, made orthogonal by Löwdin's method, and our own script averages over energy, so counts and shares are approximate.", "A shell's centre is the mean energy of the middle 80% of its filled states, over all its element's atoms, and its marks are the means around their 10% and 90% points. Its count includes its share of the bonds, so a formally empty shell has one too.", "Energies are from the Fermi level, and states are counted down to −12 eV, or −17 for Y 4d and Sc 3d. A shell may have gaps between its marks, so its centre is a mean and needn't be a level. Weight in a distant band can pull a mark far out, and the centre too.", "Densities of states are of both spins, and are converged to about 5%, except beside narrow peaks and in dips. Those at the Fermi level are averaged over about 0.1 eV, so beside a steep edge they take in its tail.", "The rest of the states lies in shells that aren't named, such as most elements' outer s, or in no orbital, as between the atoms. Most metals' empty p shells aren't projected on, so their neighbours' counts and shares take in part of that weight.", "The d shells of Y and Sc are wide enough to take in part of the neighbours' states, so their weight in the filled states and at the Fermi level can be too high.", "These states are calculated without spin–orbit coupling, which would split Pt 5d."], "structure": {"cell": {"a": 7.252, "b": 7.311, "c": 7.472, "beta": 110.54}, "sites": [["Y", "4e", 0.3084, 0.1753, 0.431], ["Sc", "2a", 0, 0, 0], ["Sc", "4e", 0.2514, 0.6624, 0.2526], ["Pt", "4e", -0.0005, 0.6382, 0.8704], ["Pt", "4e", 0.4139, 0.5443, 0.6453]], "relaxed_in": "r²SCAN", "starting_structure": "a calculated one from the Alexandria database"}, "values": {"filled_shells": {"Y 4d": {"electrons_per_atom": 2.0, "centre_eV": -2.8, "lower_mark_eV": -5.0, "upper_mark_eV": -0.3}, "Sc 3d": {"electrons_per_atom": 1.8, "centre_eV": -2.63, "lower_mark_eV": -4.8, "upper_mark_eV": -0.3}, "Pt 5d": {"electrons_per_atom": 9.0, "centre_eV": -3.78, "lower_mark_eV": -4.8, "upper_mark_eV": -2.8}}, "states_at_the_fermi_level_per_eV_per_atom": 0.67, "mean_states_per_eV_per_atom_in_ranges_from_the_fermi_level": {"−1.5 to 0 eV": 0.44, "−0.3 to 0 eV": 0.57, "0 to 0.3 eV": 0.83, "0 to 1.5 eV": 1.04}, "shares_at_the_fermi_level_percent": {"Sc 3d": 40, "Y 4d": 25, "Pt 5d": 8, "the rest": 28}, "states_at_the_fermi_level_per_eV_per_atom_of_its_element": {"Y 4d": 0.74, "Sc 3d": 0.8, "Pt 5d": 0.12}}, "ground_state": {"method": "r²SCAN", "program": "our DFT code", "energy_above_hull_meV_per_atom": 0, "magnetic_order": "none"}, "notes_on_the_results": {"notes": ["Within 1.5 eV of the Fermi level the density of states, per eV and atom and averaged over about 0.1 eV, is highest (1.31) at +0.75 eV. Within 1.5 eV of the Fermi level it is lowest (0.34) at −1.10 eV."]}, "run_times": {"this_property": ["Our DFT code, r²SCAN single point with density of states (18 atoms, 150 k-points, 900-point k-mesh for the density of states): 84 s on 16 vCPUs (AMD EPYC)."]}}